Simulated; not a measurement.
{"property": "migration barrier of a dopant or an impurity", "host": "Si3N4", "host_structure": "β-phase", "guest": "Ag", "defect": "interstitial Ag", "charge": 0, "unpaired_electrons": 1, "choice_of_charge": "A rough first look in r²SCAN tried the charges +2, +1 and 0, and set aside +2, for which it had no lowest form that held its carriers. This one was taken as the lowest of the rest over part of the gap. It needn't be the stable one at a given Fermi level.", "definition": "The highest point of the lowest path that was found on which the guest can travel without end in at least one direction, counted from the defect's lowest form (a form is a relaxed local minimum), at a fixed charge and spin. As for diffusion in equilibrium, the path needn't pass through that form, though a guest that starts there has to get out of it first. The guest may take a host atom's site while that atom stays beside it (within 3.3 Å for the lowest form, unless the path has a lower one, and about 4.3 Å on the way, or 0.3 Å more in the larger cell). It leaves out the energy to form the defect, and any trapping at others.", "method": "Plane-wave PAW DFT in our DFT code, on the host's r²SCAN lattice, with the supercell fixed and all atoms free. Forms were relaxed from many starts and joined by climbing-image elastic bands, in r²SCAN at 420 eV, in 126 sites with one mean-value k-point. The search then went on from its low forms and hops in 280 sites with the Γ point. In all it took 60 relaxations and 25 bands in r²SCAN. r²SCAN's barrier is from single points on the deciding structures, at 520 eV with one mean-value k-point. HSE06's adds to each of those the change from r²SCAN to HSE06 in the 126-site cell, where both relaxed the forms and the bands. HSE06 had no search of its own. The number of unpaired electrons was held, and a path on which it changes could be lower. There is no zero-point, thermal, spin–orbit or added dispersion term.", "known_errors": "Against measured barriers of interstitials, r²SCAN missed 13 in covalent semiconductors, mostly silicon, by 0.11 eV on average (at worst 0.75 too low); 5 of H, Li and He in TiO₂, SnO₂ and In₂O₃ by 0.42 eV on average (at worst 1.15 too low); and 10 loosely measured ones, most in nitrides, by 0.43 eV on average (at worst 1.15 too low). HSE06 did about as well. None was of a halogen or in HfO₂, ZrO₂ or Al₂O₃, and a measured barrier can include trapping or be along a harder direction. The search can miss a lower form or path. A second one, with other random starts and twice the effort, moved 3 of 97 barriers by over 0.1 eV. VASP, on the same structures, came within 0.02 eV of 18 r²SCAN barriers of closed-shell defects in hosts with a gap, on average, and 0.11 at worst.", "migration_barrier_eV": {"r2SCAN": 0.09, "HSE06": 0.07}, "r2SCAN_barrier_is_for_travel": "along [0 0 1]", "directions": {"about": "These are r²SCAN's as relaxed, and those by extent count from form A. Directions and planes are in the conventional cell, and stand for their equivalents, which together may span more dimensions than one path does. All but the lowest had a lighter search, and so are upper bounds.", "r2SCAN_barriers_by_extent_of_travel_eV": {"along [0 0 1]": 0.09}}, "path": {"about": "Structures and energies here are r²SCAN's as relaxed, before the final single points, and energies count from form A. A letter stands for all of a form's copies by symmetry, and a hop may be taken either way. Up to five of the lowest forms are listed, with those on the path. Other atoms than those named may lie well off their sites.", "forms": {"A": {"r2SCAN_energy_eV": 0.0, "is": "Ag between the sites. Nearest to the guest are 3 N at 2.53 Å, 3 Si at 2.70 Å, 6 N at 2.86 Å and at least 6 Si at 3.08 to 3.09 Å."}, "B": {"r2SCAN_energy_eV": 0.87, "is": "Ag between the sites. Nearest to the guest are 3 N at 2.38 to 2.43 Å, 3 Si at 2.74 to 2.77 Å and at least 6 N at 2.75 to 2.87 Å."}, "C": {"r2SCAN_energy_eV": 0.91, "is": "Ag between the sites. Nearest to the guest are 3 N at 2.37 to 2.43 Å, 6 N at 2.70 to 2.90 Å and at least 3 Si at 2.72 to 2.76 Å."}, "D": {"r2SCAN_energy_eV": 4.2, "is": "Ag between the sites, with a displaced Si atom 2.4 Å from it. Nearest to the guest are 4 N at 2.07 to 2.19 Å and 2 Si at 2.39 to 2.47 Å."}, "E": {"r2SCAN_energy_eV": 5.96, "is": "Ag between the sites. Nearest to the guest are 5 N at 2.26 to 2.34 Å, 6 Si at 2.30 to 2.52 Å and at least 1 N at 2.65 Å."}}, "hops": [{"hop": 1, "between": ["A", "A"], "largest_moves": "Ag by 1.4 Å", "r2SCAN_energies_along_it_eV": [0.0, 0.05, 0.09, 0.05, 0.0], "is_the_highest": true}], "a_sequence_of_hops_that_repeats": [1], "at_the_highest_saddle": "Nearest to the guest are 6 N at 2.62 Å, 6 Si at 2.81 Å and at least 6 N at 3.25 Å."}, "r2SCAN_as_relaxed_by_sites_in_the_supercell_eV": {"126": 0.09, "280": 0.09, "126, for the larger cell's form and saddle": 0.09}, "structures": {"about": "The cells are the host's r²SCAN ones. The atoms are those within 4.5 Å of the guest, in Å from it, as r²SCAN relaxed them. The saddle needn't lie beside the lowest form.", "space_group": "P6_3/m (176)", "conventional_cell_ang": [[7.605, 0.0, 0.0], [-3.803, 6.587, 0.0], [0.0, 0.0, 2.906]], "supercell_ang": [[0.0, 0.0, 14.528], [15.211, 0.0, 0.0], [-7.606, 13.173, 0.0]], "lowest_form": ["Ag 0.00 0.00 0.00", "N -1.44 -2.08 0.00", "N -1.08 2.29 0.00", "N 2.52 -0.21 0.00", "Si 2.22 1.54 0.00", "Si 0.22 -2.70 0.00", "Si -2.44 1.16 0.00", "N -2.45 0.20 -1.45", "N 1.06 -2.22 -1.45", "N 1.40 2.03 -1.45", "N -2.45 0.20 1.46", "N 1.06 -2.22 1.46", "N 1.40 2.03 1.46", "Si -2.24 -1.54 -1.46", "Si 2.45 -1.17 -1.46", "Si -0.22 2.71 -1.46", "Si -2.24 -1.54 1.46", "Si 2.45 -1.17 1.46", "Si -0.22 2.71 1.46", "N 2.39 -0.20 -2.90", "N -1.37 -1.97 -2.90", "N -1.02 2.17 -2.90", "N -1.37 -1.97 2.90", "N 2.39 -0.20 2.90", "N -1.02 2.17 2.90", "Si 0.22 -2.68 -2.90", "Si 2.22 1.53 -2.90", "Si -2.43 1.16 -2.90", "Si 0.22 -2.68 2.91", "Si 2.22 1.53 2.91", "Si -2.43 1.16 2.91", "N 3.81 2.21 0.00", "N 0.00 -4.41 0.00", "N -3.82 2.20 0.00"], "highest_saddle": ["Ag 0.00 0.00 0.00", "N 2.51 -0.20 0.73", "N 1.43 2.08 -0.73", "N 1.08 -2.28 -0.73", "N -1.43 -2.08 0.73", "N -1.08 2.28 0.73", "N -2.51 0.20 -0.73", "Si 2.45 -1.17 -0.73", "Si 2.24 1.54 0.73", "Si 0.22 -2.71 0.73", "Si -2.24 -1.54 -0.73", "Si -0.22 2.71 -0.73", "Si -2.45 1.17 0.73", "N 2.40 -0.20 -2.17", "N 1.37 1.98 2.17", "N -1.37 -1.98 -2.17", "N 1.03 -2.18 2.17", "N -2.40 0.20 2.17", "N -1.03 2.18 -2.17", "Si 2.23 1.54 -2.18", "Si 2.44 -1.16 2.18", "Si 0.22 -2.70 -2.18", "Si -0.22 2.70 2.18", "Si -2.44 1.16 -2.18", "Si -2.23 -1.54 2.18", "N 2.39 -0.21 3.63", "N 1.37 1.97 -3.63", "N 1.02 -2.18 -3.63", "N -1.02 2.18 3.63", "N -2.39 0.21 -3.63", "N -1.38 -1.97 3.63", "N 3.82 2.21 0.73", "N 3.82 -2.21 -0.73", "N 0.00 -4.41 0.73", "N 0.00 4.41 -0.73", "N -3.82 2.21 0.73", "N -3.82 -2.21 -0.73"]}, "warnings_in_any_run_including_those_set_aside": {"cutoff_below_recommended": "The cutoff of 420 eV is below the recommended 500 eV.", "lost_moment": "An atom or the cell lost its initial magnetic moment.", "changed_spin": "The magnetic moment of an atom or the cell changed by 0.1 Bohr magnetons between two SCF runs.", "changed_orbitals": "An atom's p, d or f electrons moved to other orbitals or atoms between two SCF runs.", "neb_electronic_states": "The barrier may be based on energies from two different electronic states.", "neb_end_point": "The last end point is at least 0.904 eV higher than another geometry on the same side of the energy maximum, so the barrier from this end point is underestimated."}, "run_times": ["a first look at one charge, with several r²SCAN relaxations side by side, in our DFT code (127 atoms): 339 s on 16 vCPUs (AMD EPYC).", "a stretch of the search, which is many r²SCAN relaxations and elastic bands, in our DFT code, 3 runs (127 to 281 atoms): 2,384 to 6,456 s each on 16 vCPUs (AMD EPYC).", "r²SCAN single point, in our DFT code, 2 runs (127 atoms): 26 to 30 s each on 16 vCPUs (AMD EPYC).", "r²SCAN single point, at the higher cutoff and on the finer mesh, in our DFT code, 2 runs (281 atoms): 89 to 114 s each on 16 vCPUs (AMD EPYC).", "relaxations in r²SCAN and then in HSE06, in our DFT code (127 atoms): 231 s on 16 vCPUs (AMD EPYC).", "elastic bands in r²SCAN and then in HSE06, with their ends' relaxations, in our DFT code (127 atoms): 688 s on 16 vCPUs (AMD EPYC).", "HSE06 single point, in our DFT code (127 atoms): 124 s on 16 vCPUs (AMD EPYC)."]}